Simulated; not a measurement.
{"formula": "AlTiW2O8", "space_group": "P-1", "property": "band gap", "method": {"name": "HSE06, without phonons or spin–orbit coupling", "program": "dft", "known_error": "In our one test on a magnet of a 4d or 5d metal HSE06's gap was about 2 eV wider than the measured one, and in 44 magnetic insulators of 3d metals it missed by 0.7 eV on average."}, "notes": ["Spin–orbit coupling, which is left out, may change this gap.", "An atomic sphere holds only a third to three quarters of a 4d or 5d ion's spin.", "Coordinates of k are in the reciprocal axes of the conventional cell.", "The remaining notes are on the crystal's structure and ground state.", "The gap in r²SCAN+U may be too narrow, but a U on Mo or W can also open a gap in a crystal that is really a metal.", "The magnetic orders were compared without spin–orbit coupling, which is strong on W, and can change which is lowest.", "r²SCAN+U can choose the wrong magnetic order, or give one to a crystal that really has none.", "With a U, an order of the d orbitals can distort a crystal far more than it really does."], "caution": "Some of these results are doubtful; see the notes after them.", "values": {"band_gap_eV": 1.13, "gap_type": "indirect", "valence_top_at": "zone-boundary point k = (0, 0, 0.5)", "conduction_bottom_at": "zone-boundary point k = (0.5, 0, 0.5)", "least_direct_gap_eV": 1.35, "least_direct_gap_at": "zone-boundary point k = (0, 0, 0.5)", "band_gap_with_spin_orbit_eV": null, "sizes_of_the_largest_moments_within_atomic_spheres_μB": {"W": 0.77}}, "structure": {"cell": {"a": 5.014, "b": 5.496, "c": 9.139, "alpha": 89.46, "beta": 89.07, "gamma": 89.05}, "sites": [["Al", "2i", 0.2453, 0.3441, 0.2504], ["Ti", "2i", 0.2491, 0.3521, 0.74], ["W", "2i", 0.2539, 0.8346, 0.001], ["W", "2i", 0.2566, 0.8469, 0.4975], ["O", "2i", 0.0774, 0.6299, 0.6449], ["O", "2i", 0.0858, 0.6076, 0.1357], ["O", "2i", 0.0949, 0.1178, 0.1112], ["O", "2i", 0.0982, 0.1288, 0.6212], ["O", "2i", 0.399, 0.1216, 0.3777], ["O", "2i", 0.4153, 0.6022, 0.3598], ["O", "2i", 0.4176, 0.1331, 0.8838], ["O", "2i", 0.4275, 0.643, 0.8646]], "relaxed_in": "r²SCAN+U (U = 1.4 eV on Ti and 3 eV on W)", "starting_structure": "a calculated one from the Materials Project"}, "ground_state": {"method": "r²SCAN+U", "program": "dft", "energy_above_hull_meV_per_atom": 45, "band_gap_eV": 1.44, "band_gap_with_spin_orbit_eV": 1.39, "magnetic_order": "antiferromagnetic"}, "notes_on_the_results": {"notes": ["HSE06 can hold up moments and open a false gap in a compound of a 4d or 5d metal that is really a metal, as many ruthenates and molybdates are.", "HSE06 with spin–orbit coupling isn't set up here for magnets. The change that the coupling makes in r²SCAN+U would leave a gap of 1.08 eV, but what it does to this partly filled shell there needn't hold in HSE06.", "The remaining notes are on the crystal's structure and ground state.", "The crystal's relaxation began in space group P2/c with 24 atoms in the primitive cell, and didn't keep that symmetry.", "Against the structure on which the magnetic orders were first compared, the lowest one's relaxation strains the crystal by up to 1.1% and shifts atoms by up to 0.10 Å.", "A U works against bonds between atoms of Mo or W, and favours moments in their place. In this crystal, atoms of Mo or W have moments, and their polyhedra share edges or faces. Not all such neighbours really bond. But if these do, their moments, their couplings and the gap may be false, and a form with shorter bonds may be more stable. An oxide may also seem much more stable than it is: of 36 with such moments, the U lowered the energy above the hull in 28, and by over 100 meV per atom in 11."]}, "run_times": {"this_property": ["HSE06 single point with band energies, 2 runs (24 atoms, 32 k-points, bands at 4 k-points, spin-polarised): 84 s each on 16 vCPUs (AMD EPYC).", "PBEsol+U single point, 2 runs (24 atoms, 12 k-points, spin-polarised): 12 s each on 4 vCPUs (AMD EPYC).", "PBEsol+U search for the lowest filling of the orbitals (24 atoms, 12 k-points, spin-polarised, light settings): 64 s on 4 vCPUs (AMD EPYC).", "Together these used 51 vCPU-minutes."]}}